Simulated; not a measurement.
{"molecule": "As(SMe)3", "what": "The cross section and rate for the ionisation of tris(methanethiolato)arsine by electrons, with its polarisability, in the gas", "formula": "C3H9AsS3", "ligands": {"SMe": "methanethiolato"}, "about": "Each species is calculated as one molecule in vacuum, in its lowest form found. Molecules are chosen to fill series, and some have never been made.", "series": ["The ions of M(SMe)3, in the gas", "The ions of AsX3, in the gas", "The ions of AsH₃₋ₙ(SMe)ₙ, in the gas", "The ions of AsMe₃₋ₙ(SMe)ₙ, in the gas", "The ions of AsCl₃₋ₙ(SMe)ₙ, in the gas"], "method": {"structure": "The lowest form found of the neutral, a singlet, from starts that the learned potential OrbMol-v2 proposed. It was relaxed in ωB97X-D3(BJ), in PySCF.", "cross_section": "The binary-encounter-Bethe (BEB) model of Kim and Rudd (Phys. Rev. A 50, 3954), a formula with no fitted constant, on the binding and kinetic energies of Hartree–Fock orbitals from PySCF 2.15.1. Those are in def2-TZVP. The level with the largest share (94%) of the orbital that ωB97X-D3(BJ)'s ion lacks is moved to ωB97M-V's vertical ionisation energy, as is any that lies above that, and the others keep Hartree–Fock's energies, which are often too deep. The rates depend strongly on those levels, so they're rougher than the peak. It's the total over all the ions that a collision gives, but leaves out excitation followed by autoionisation. Orbitals of like energies are listed together. Atoms beyond Ne have that basis uncontracted, and SBKJC core potentials, after Huo and Kim (Chem. Phys. Lett. 319, 576). Ionisation from those cores is left out.", "on_G₀W₀'s_levels": "The same sum, on ωB97X-D3(BJ)'s orbitals in that basis, with their binding energies from PySCF's G₀W₀ (density-fitted, by analytic continuation), and with no level moved. Each estimates a band of the photoelectron spectrum, without spin–orbit coupling, though beyond about 20 eV a real band often breaks up into satellites. Levels that DFT puts deeper than 40 eV only keep DFT's energies, and are marked so. A level's make-up is Löwdin's, in the free atoms' orbitals.", "dipole_and_polarisability": "ωB97M-V without its VV10 term, in PySCF, with all electrons in x2c-TZVPPall and diffuse functions. The polarisability is the electronic part alone, from the dipole in small static fields."}, "checks_against_measurements": ["On 13 measured peak cross sections of main-group molecules (etchants, CO2 and halides of Si, Ga, Ge and Sn), BEB on Hartree–Fock's levels is off by a mean of 1.54 Å² (20.6%), and it misses the limits that were set beforehand (20% in values, 50% in their differences, and 85% of those with the right sign). Its mean signed error is -9.8%, and its largest is 3.71 Å². Its differences between related molecules are 38% off, and 10 of the 11 that are clearly not zero have the right sign. On those 13, BEB on G₀W₀'s levels is off by 22.7%, and misses the limits too. On 7 more (alcohols, oxides of nitrogen and C2H2), which are too few to judge, the two are off by 12.5% and 20.6%, or 16.1% and 19.5% with a rough value for SiMe4.", "The rates, and the cross sections away from the peak, aren't checked.", "On 240 measured photoelectron bands up to 20 eV, of 50 small closed-shell molecules with no metal (matched in order), G₀W₀ is off by a mean of 0.24 eV (1.6%) and at most 1.0 eV, which passes the limit of 3% that was set beforehand. On 58 measured first bands of closed shells, many with heavy atoms, G₀W₀ is off by a mean of 0.15 eV (1.3%) and at most 0.5 eV, which passes the limit of 3% that was set beforehand. Radicals' aren't checked.", "On 16 measured polarisabilities (of hydrides, halides, three metallocenes and OsO4), ωB97M-V is off by a mean of 0.31 Å³ (3.6%), which passes the limit of 6% that was set beforehand, as do its trends. It had no case like this one, so this counts as unchecked."], "vertical_ionisation_energy_eV": {"ωB97M-V": 8.46, "PBE0-D3(BJ)": 8.2, "r²SCAN-D4": 8.04, "B2GP-PLYP-D3(BJ)": 8.34, "CCSD(T)": 8.49}, "Hartree–Fock_orbitals_[binding_eV,kinetic_eV,electrons]": [[9.0, 19.3, 2, "moved to the ionisation energy"], [9.4, 20.2, 2], [9.8, 21.5, 2], [10.5, 20.0, 2], [11.9, 20.2, 4], [13.0, 26.6, 2], [13.3, 23.5, 2], [14.6, 22.4, 2], [15.8, 25.9, 6], [16.4, 23.4, 6], [19.4, 17.2, 2], [23.0, 22.7, 4], [24.8, 24.6, 2], [28.1, 23.8, 4], [29.0, 16.8, 2], [306.4, 436.0, 6]], "BEB_cross_section_Å²": {"10 eV": 0.559, "12 eV": 2.08, "15 eV": 5.09, "20 eV": 10.5, "30 eV": 17.7, "50 eV": 22.9, "70 eV": 23.4, "100 eV": 22.1, "200 eV": 16.7, "500 eV": 9.46, "1000 eV": 5.64}, "its_peak": {"eV": 64, "Å²": 23.5}, "BEB_rate_coefficient_for_Maxwellian_electrons_m³_per_s": {"kT = 2 eV": {"value": 1e-15, "with_the_methods'_highest_and_lowest_ionisation_energies": [1e-15, 1.2e-15]}, "kT = 3 eV": {"value": 7.1e-15, "with_the_methods'_highest_and_lowest_ionisation_energies": [7.1e-15, 7.7e-15]}, "kT = 5 eV": {"value": 4e-14, "with_the_methods'_highest_and_lowest_ionisation_energies": [4e-14, 4.2e-14]}, "kT = 10 eV": {"value": 1.8e-13, "with_the_methods'_highest_and_lowest_ionisation_energies": [1.8e-13, 1.9e-13]}}, "on_G₀W₀'s_levels": {"G₀W₀_levels_[binding_eV,kinetic_eV,electrons,make-up]": [[8.6, 20.0, 2, "69% S 3p"], [8.8, 20.5, 2, "94% S 3p"], [9.1, 21.9, 2, "89% S 3p"], [10.0, 20.4, 2, "61% S 3p, 22% As 4p"], [11.1, 20.3, 2, "51% S 3p, 23% As 4p"], [11.3, 21.6, 2, "51% S 3p, 22% As 4p"], [12.2, 27.2, 2, "45% S 3p, 35% C 2p"], [12.5, 23.9, 2, "51% S 3p, 27% C 2p"], [13.7, 22.6, 2, "42% S 3p, 32% C 2p"], [14.7, 26.2, 6, "57% C 2p, 34% H 1s"], [15.2, 23.2, 6, "53% C 2p, 28% H 1s"], [17.3, 18.2, 2, "27% S 3s, 26% As 4s"], [20.1, 24.1, 4, "38% S 3s, 20% H 1s"], [21.8, 26.1, 2, "31% C 2s, 22% As 4s"], [24.1, 23.4, 4, "35% S 3s, 33% C 2s"], [24.7, 15.4, 2, "41% S 3s"], [280.3, 435.6, 6, "99% C 1s", "DFT's"]], "BEB_cross_section_Å²": {"10 eV": 0.809, "12 eV": 2.72, "15 eV": 6.24, "20 eV": 12.5, "30 eV": 20.6, "50 eV": 26.0, "70 eV": 26.3, "100 eV": 24.6, "200 eV": 18.5, "500 eV": 10.3, "1000 eV": 6.15}, "its_peak": {"eV": 62, "Å²": 26.4}, "BEB_rate_coefficient_for_Maxwellian_electrons_m³_per_s": {"kT = 2 eV": 1.3e-15, "kT = 3 eV": 8.8e-15, "kT = 5 eV": 4.8e-14, "kT = 10 eV": 2.2e-13}, "agreement": "Its first level, at 8.59 eV, is 1% above ωB97M-V's vertical ionisation energy. Its peak is 13% above that on Hartree–Fock's levels, and its rate at kT = 3 eV is 24% above theirs."}, "in_ωB97M-V": {"dipole_moment_D": 0.75, "mean_polarisability_Å³": 20.5}, "atoms_in_ωB97X-D3(BJ)_Å": "As 0.000 0.000 0.000; C 2.287 -2.131 -0.527; S 2.158 -0.491 0.210; H 1.648 -2.843 0.013; H 3.338 -2.439 -0.445; H 1.990 -2.100 -1.584; C -0.709 -1.566 2.491; S -0.974 -1.854 0.726; H -1.138 -2.427 3.023; H 0.365 -1.504 2.717; H -1.217 -0.651 2.827; C 0.431 0.928 -2.847; S -0.384 -0.514 -2.122; H -0.046 1.863 -2.521; H 0.328 0.838 -3.938; H 1.499 0.942 -2.587", "run_times": ["ωB97X-D3(BJ) relaxations of a neutral species, with its vibrations, and its single points in four functionals and with spin–orbit coupling, and its ions at that structure, its Hartree–Fock orbitals and its dipole in small fields, in PySCF (16 atoms): 619 s on 8 vCPUs (AMD EPYC).", "ωB97X-D3(BJ) single points of a neutral and its cation, with the neutral's Hartree–Fock orbitals and G0W0 levels, in PySCF (16 atoms): 202 s on 8 vCPUs (Intel Xeon)."]}